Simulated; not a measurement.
{"formula": "W3MoS8", "space_group": "P-6m2", "property": "phonon spectrum", "method": {"name": "harmonic phonons by finite displacements in r²SCAN+rVV10", "program": "The DFT code for the forces and phonopy 4.13 for the interpolation, with our own scripts for the force constants and sums", "known_error": "In our tests of r²SCAN on insulators without moments, the highest optical frequency at Γ, without any longitudinal shift, was typically 1.3% from the measured one (91 crystals) and the entropy at 298 K 1.2% (62), with nine in ten within about 6 and 4%, but one soft polar mode was 30% too low."}, "notes": ["The force constants are from frozen waves at 8 distinct wavevectors, on a superlattice that is at least 12 Å across.", "The LO–TO splitting is from Born charges and ε∞ found by perturbation theory with r²SCAN.", "The sums over the modes are given whether or not the crystal survives to each temperature, and leave out anharmonicity and thermal expansion.", "An instability between the calculated wavevectors could be missed, as could a weak one to a uniform strain.", "The Debye temperature is that of a Debye spectrum with the same mean frequency, and can lie far from the usual one, which rests on the sound waves.", "The dispersion's lines are in the reciprocal axes of the conventional cell, and run from Γ up to the wave that doubles the primitive cell. A point with * is interpolated, which is least sure for the lowest branches, and can make a real mode imaginary. At ζ = 0 the longitudinal modes have their shift for that direction.", "The values leave out spin–orbit coupling."], "caution": "Some of these results are doubtful; see the notes after them.", "values": {"has_imaginary_modes": null, "highest_frequency_cm-1": 473, "optical_frequencies_at_gamma_cm-1": [18, 18, 19, 19, 27, 27, 31, 34, 47, 286, 286, 296, 296, 297, 297, 298, 298, 356, 356, 356, 356, 356, 356, 384, 384, 412, 422, 423, 426, 439, 440, 442, 473], "frequencies_at_zone_boundary_cm-1": {"A": [9, 9, 10, 10, 16, 18, 23, 23, 26, 26, 40, 46, 286, 286, 296, 296, 297, 297, 298, 298, 356, 356, 356, 356, 356, 356, 384, 384, 412, 422, 424, 426, 439, 440, 442, 473], "M": [132, 133, 133, 145, 147, 149, 160, 176, 177, 178, 180, 237, 309, 324, 325, 326, 335, 342, 343, 344, 347, 348, 352, 363, 366, 375, 375, 376, 376, 377, 377, 389, 410, 410, 410, 411], "L": [132, 133, 133, 145, 147, 149, 160, 176, 177, 178, 180, 237, 309, 324, 325, 326, 335, 342, 343, 344, 346, 349, 351, 363, 366, 375, 375, 376, 376, 377, 377, 389, 410, 410, 410, 411]}, "dispersion_cm-1": {"(ζ, 0, 0)": {"ζ = 0": [0, 0, 0, 18, 18, 19, 19, 27, 27, 31, 34, 47, 286, 286, 296, 296, 297, 297, 298, 298, 356, 356, 356, 356, 356, 356, 384, 385, 412, 422, 423, 426, 439, 440, 442, 473], "ζ = 1/4": [82, 83, 84, 98, 98, 99, 100, 116, 144, 145, 145, 182, 299, 312, 312, 313, 328, 339, 339, 340, 349, 350, 350, 359, 359, 360, 363, 377, 396, 397, 399, 413, 415, 416, 418, 426], "ζ = 1/2": [132, 133, 133, 145, 147, 149, 160, 176, 177, 178, 180, 237, 309, 324, 325, 326, 335, 342, 343, 344, 347, 348, 352, 363, 366, 375, 375, 376, 376, 377, 377, 389, 410, 410, 410, 411]}, "(ζ, ζ, 0)": {"ζ = 0": [0, 0, 0, 18, 18, 19, 19, 27, 27, 31, 34, 47, 286, 286, 296, 296, 297, 297, 298, 298, 356, 356, 356, 356, 356, 356, 384, 385, 412, 422, 423, 426, 439, 440, 442, 473], "ζ = 1/3*": [147, 147, 147, 154, 154, 154, 186, 186, 187, 189, 190, 241, 323, 337, 338, 338, 344, 345, 357, 357, 357, 357, 358, 358, 361, 361, 363, 363, 364, 365, 370, 380, 397, 397, 398, 398], "ζ = 1/2": [132, 133, 133, 145, 147, 149, 160, 176, 177, 178, 180, 237, 309, 324, 325, 326, 335, 342, 343, 344, 347, 348, 352, 363, 366, 375, 375, 376, 376, 377, 377, 389, 410, 410, 410, 411]}, "(0, 0, ζ)": {"ζ = 0": [0, 0, 0, 18, 18, 19, 19, 27, 27, 31, 34, 47, 286, 286, 296, 296, 297, 297, 298, 298, 356, 356, 356, 356, 356, 356, 384, 385, 412, 422, 423, 426, 439, 440, 442, 473], "ζ = 1/4*": [5, 5, 9, 14, 14, 22, 22, 25, 27, 27, 38, 46, 286, 286, 296, 296, 297, 297, 298, 298, 356, 356, 356, 356, 356, 356, 384, 384, 412, 422, 424, 426, 439, 440, 442, 473], "ζ = 1/2": [9, 9, 10, 10, 16, 18, 23, 23, 26, 26, 40, 46, 286, 286, 296, 296, 297, 297, 298, 298, 356, 356, 356, 356, 356, 356, 384, 384, 412, 422, 424, 426, 439, 440, 442, 473]}}, "density_of_states": {"bin_width_cm-1": 25, "percent_of_modes": [0, 1, 2, 3, 4, 11, 7, 4, 1, 1, 0, 1, 7, 14, 24, 6, 12, 1, 0]}, "mean_frequency_cm-1": 288, "mean_frequency_by_element_cm-1": {"W": 177, "Mo": 247, "S": 334}, "debye_temperature_of_the_mean_frequency_K": 552, "widest_gap_cm-1": 45, "branch_groups": [{"branches": 12, "range_cm-1": [0, 241], "kinetic_energy_percent": {"W": 61, "S": 24, "Mo": 16}}, {"branches": 24, "range_cm-1": [286, 473], "kinetic_energy_percent": {"S": 88}}], "zero_point_energy_meV_per_atom": 53.5, "vibrational_free_energy_meV_per_atom": {"50 K": 53, "100 K": 52, "200 K": 42, "298 K": 23, "600 K": -72, "1000 K": -257}, "vibrational_entropy_J_per_K_mol_atoms": {"50 K": 1.4, "100 K": 5.2, "200 K": 14.2, "298 K": 21.9, "600 K": 37.7, "1000 K": 50.1}, "isochoric_heat_capacity_J_per_K_mol_atoms": {"50 K": 3.0, "100 K": 8.6, "200 K": 17.3, "298 K": 20.9, "600 K": 23.8, "1000 K": 24.5}, "isochoric_specific_heat_at_298_K_J_per_g_K": 0.278, "mean_on_site_force_constant_N_per_m": {"W": 447, "Mo": 423, "S": 224}, "rms_displacement_along_one_axis_at_298_K_Å": null, "rms_displacement_along_one_axis_at_0_K_Å": null, "rms_displacement_by_axis_at_298_K_Å": null}, "structure": {"cell": {"a": 3.171, "c": 24.954}, "sites": [["W", "1a", 0, 0, 0], ["W", "2h", "1/3", "2/3", 0.2503], ["Mo", "1b", 0, 0, 0.5], ["S", "2g", 0, 0, 0.1877], ["S", "2g", 0, 0, 0.3129], ["S", "2h", "1/3", "2/3", 0.0626], ["S", "2h", "1/3", "2/3", 0.4376]], "relaxed_in": "r²SCAN+rVV10", "starting_structure": "an ordered model of a disordered alloy, made by putting other elements into a structure from the Materials Project or the Crystallography Open Database and relaxing it with the learned potential PET-OMat"}, "ground_state": {"method": "r²SCAN+rVV10", "program": "dft", "energy_above_hull_meV_per_atom": 0, "magnetic_order": "none"}, "notes_on_the_results": {"notes": ["The optical frequencies at Γ are without the shift of the longitudinal modes, which takes none above the highest.", "The zone's boundary is listed only where a wave doubles the cell. The softest mode there has 74% of its kinetic energy on W and 26% on S, and moves the atoms mostly perpendicular to c.", "A mode at Γ or on the zone's boundary is too soft, beside the calculation's noise, to be sure of its frequency or that it's real, so the displacements are unsettled and may be far off, and the sums at 50 to 200 K are less sure than the rest.", "The remaining notes are on the crystal's structure and ground state.", "At its size, the gap in r²SCAN+rVV10 is typically 20 to 40% too narrow, by our tests, and can be under half the real one."]}, "run_times": {"this_property": ["r²SCAN+rVV10 single point (12 atoms, 384 k-points): 29 s on 4 vCPUs (AMD EPYC).", "r²SCAN+rVV10 single point, 87 runs: from 17 s (12 atoms, 384 k-points) to 2.1 min (48 atoms, 96 k-points) on 16 vCPUs (AMD EPYC), summing to 1.7 h.", "r²SCAN DFPT permittivity and Born charges with their ground state (12 atoms, 162 k-points, further k-points of its own for the field's response): 30 s on 16 vCPUs (AMD EPYC).", "phonopy, phonon spectrum and thermal properties from given force constants (12 atoms): 3 s on 4 vCPUs (AMD EPYC).", "phonopy, phonon density of states from given force constants (12 atoms): 2 s on 4 vCPUs (Intel Xeon).", "phonopy, phonon dispersion from given force constants (12 atoms): 1 s on 4 vCPUs (Intel Xeon).", "Together these used 28 vCPU-hours."]}}